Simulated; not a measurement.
{"formula": "Bi2NiO6", "space_group": "P4_2/mnm", "property": "magnetic ordering temperature, exchange couplings and magnons", "method": {"name": "r²SCAN+U (U = 2.4 eV on Ni) fit to collinear orders' energies, with a classical Monte Carlo", "program": "The DFT code and UppASD 6.0.2", "known_error": "On oxides and fluorides with a U it was mostly too low, and came within a quarter of the measured ordering temperature for 7 of 9 in our first test but only 1 of 11 in a second, where it gave 0.1 to 2 times the measured one, and it was far too high for a ferromagnetic iodide."}, "notes": ["These values belong to the calculated collinear order, which may well not be the real one, and another order would have others.", "The couplings are from the energies of collinear orders, with the relaxed crystal held. 10 runs were made, in cells of up to 36 atoms. The k-meshes have 36 to 72 points.", "The model leaves out anisotropy, which can hold a collinear order against a small gain.", "The Curie–Weiss temperature is much rougher than an ordering temperature, and can have the wrong sign where couplings compete.", "A coupling's neighbours are the number of such pairs that an atom of its first site has, on average.", "With the same couplings, quantum spins S would have mean-field and Curie–Weiss temperatures (S + 1)/S times as large as these classical ones.", "With a U the couplings and magnons may still be too strong. Classical spins order too low, which can hide that in the temperature.", "The values leave out spin–orbit coupling.", "The remaining notes are on the crystal's structure and ground state.", "The ground state's band edges weren't searched for again with spin–orbit coupling, so its gap with that may be too wide. The ground state's two gaps alone don't show whether spin–orbit coupling has inverted the bands.", "In our tests on oxides of divalent Mn or Ni, the gap in r²SCAN with a U was mostly too narrow, by up to 1.8 eV.", "r²SCAN+U can choose the wrong magnetic order, or give one to a crystal that really has none."], "caution": "Some of these results are doubtful; see the notes after them.", "structure": {"cell": {"a": 4.83, "c": 9.727}, "sites": [["Bi", "4e", 0, 0, 0.3329], ["Ni", "2a", 0, 0, 0], ["O", "4f", 0.3012, 0.3012, 0], ["O", "8j", 0.309, 0.309, 0.3366]], "relaxed_in": "r²SCAN+U (U = 2.4 eV on Ni)", "starting_structure": "a calculated one from the Materials Project"}, "values": {"neel_temperature_K": null, "mean_field_temperature_K": null, "curie_weiss_temperature_K": -36, "model_keeps_the_order": false, "magnon_bandwidth_meV": null, "mean_spins_with_what_they_induce_μB": {"Ni": 2.0}, "chief_couplings": [{"pair": "Ni–Ni", "distance_Å": 4.83, "neighbours": 4, "spins": "half opposed", "J_meV": -0.44}, {"pair": "Ni–Ni", "distance_Å": 5.94, "neighbours": 8, "spins": "half opposed", "J_meV": 0.48}, {"pair": "Ni–Ni", "distance_Å": 6.83, "neighbours": 2, "spins": "opposed", "J_meV": -5.75}]}, "ground_state": {"method": "r²SCAN+U", "program": "dft", "energy_above_hull_meV_per_atom": 10, "magnetic_order": "antiferromagnetic"}, "notes_on_the_results": {"notes": ["They are fitted to E = −Σ J e·e over pairs of unit vectors, so a positive J favours parallel spins. There are 3 couplings, out to 6.8 Å, which take in those of longer bonds. The fit misses the energies by 0.24 meV per spin, where those energies span 14 meV per spin. So large a misfit could hide weak couplings that matter, so the results are rough.", "All of one atom's couplings add up to: Ni +11.5 meV. In such a sum each counts as positive where it favours this order. In the model, parallel spins lie 10 meV per spin above this order, with the structure held.", "Cooled in UppASD, the model ends in a spiral or canted state, 0.08 meV per spin below this order. That gain is 1.4% of the cooled state's energy. In that state the Ni–Ni pairs at 5.94 Å that are opposed in this order have a mean cosine of +0.08, and the Ni–Ni pairs at 5.94 Å that are parallel in this order have a mean cosine of +0.08. The gain is under twice what the fit misses its own energies by, so it doesn't show which state is really lower.", "In a classical Monte Carlo (UppASD) the cooled state orders at 4.9 K, against 45 K in mean field. Since that state isn't the collinear order that was calculated, neither of its temperatures is given as a value. Its layers or chains are hardly coupled, or their couplings cancel, and a lone layer or chain of such spins never quite orders. So the Monte Carlo's figure is only an estimate: the temperature at which the order spreads across the finite sample that was simulated, or across one of its layers. Whether and where the real crystal orders would depend on its anisotropy and on quantum fluctuations, which are left out."]}, "run_times": {"this_property": ["r²SCAN+U single point, 8 runs (36 atoms, spin-polarised): from 20 s to 46 s (both of those: 36 k-points) on 16 vCPUs, summing to 4.1 min.", "r²SCAN+U single point, 2 runs (18 atoms, 72 k-points, spin-polarised): 56 to 65 s each on 4 vCPUs (AMD EPYC).", "UppASD, classical Heisenberg Monte Carlo temperature scan with the model's ground state (4 spins and 28 couplings per cell, supercells of some thousands of spins): 36 s on 16 vCPUs (Intel Xeon).", "Together these used 83 vCPU-minutes."]}}